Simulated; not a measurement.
{"formula": "SmErIn2Se4", "space_group": "P2/m", "property": "band gap", "method": {"name": "HSE06, without phonons or spin–orbit coupling", "program": "our DFT code", "known_error": "In our tests on six semiconductors with 4f electrons in the core, HSE06's gap was narrower than the measured one, mostly an edge of absorption, by 0.35 eV on average and by up to 0.6."}, "notes": ["Real 4f levels can lie within the gap, and absorb light below it.", "The gap with spin–orbit coupling isn't calculated, since our PAW files with 4f electrons in the core are only scalar-relativistic.", "Spin–orbit coupling, which is left out, may narrow this gap.", "Coordinates of k are in the reciprocal axes of the conventional cell.", "The remaining notes are on the crystal's structure and ground state.", "Sm and Er are calculated as trivalent, with their 4f electrons held in the core, so those moments and levels are left out. Their PAW files are pslibrary's, regenerated with an added f projector that was set by agreement with VASP.", "Sm's empty 4f level may really lie below the conduction band, and narrow the gap."], "structure": {"cell": {"a": 7.139, "b": 4.118, "c": 8.032, "beta": 107.19}, "sites": [["Sm", "1a", 0, 0, 0], ["Er", "1e", 0.5, 0.5, 0], ["In", "1f", 0, 0.5, 0.5], ["In", "1g", 0.5, 0, 0.5], ["Se", "2m", 0.2707, 0, 0.791], ["Se", "2n", 0.2447, 0.5, 0.2128]], "relaxed_in": "r²SCAN+rVV10", "starting_structure": "a calculated one from the Alexandria database"}, "values": {"band_gap_eV": 0.98, "gap_type": "indirect", "valence_top_at": "zone-boundary point k = (0, 0, 0.5)", "conduction_bottom_at": "zone-boundary point k = (0.5, 0.5, −0.5)", "least_direct_gap_eV": 1.14, "least_direct_gap_at": "zone-boundary point k = (0, 0, 0.5)", "band_gap_with_spin_orbit_eV": null}, "ground_state": {"method": "r²SCAN+rVV10", "program": "our DFT code", "energy_above_hull_meV_per_atom": 55, "band_gap_eV": 0.69, "magnetic_order_without_4f_moments": "none"}, "run_times": {"this_property": ["Our DFT code, HSE06 single point with band energies (8 atoms, 72 k-points, bands at 4 k-points): 2.0 min on 16 vCPUs (AMD EPYC)."]}}